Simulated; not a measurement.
{"formula": "Nb5Si3", "space_group": "I4/mcm", "property": "relaxed structure and ground state", "method": {"name": "vdW-DF-cx", "program": "VASP 6.6.1", "in_general": "The crystal is relaxed with density functional theory in VASP, a plane-wave PAW code, using vdW-DF-cx, a nonlocal van der Waals functional, with spin. DFT starts from a learned potential's guess (PET-MAD or PET-OMat) where that lies near the starting structure, and from the starting structure too where the guess goes far. A few collinear magnetic orders are tried wherever a moment survives, and the relaxation keeps the starting symmetry unless such an order lowers it. All this is at 0 K, for perfectly ordered crystals, without zero-point energy, spin–orbit coupling or a Hubbard U. VASP gives the energies, forces and stresses, and our own optimiser moves the atoms and the cell, with the stress corrected for the finite cutoff."}, "structure": {"cell": {"a": 6.563, "c": 11.834}, "sites": [["Nb", "4c", 0, 0, 0], ["Nb", "16l", 0.1658, 0.6658, 0.1496], ["Si", "4a", 0, 0, 0.25], ["Si", "8h", 0.3704, 0.8704, 0]], "relaxed_in": "vdW-DF-cx", "starting_structure": "a measured one from the Crystallography Open Database", "before_relaxation": {"space_group": "I4/mcm", "cell": {"a": 6.57, "c": 11.884}, "sites": [["Nb", "4c", 0, 0, 0], ["Nb", "16l", 0.166, 0.666, 0.15], ["Si", "4a", 0, 0, 0.25], ["Si", "8h", 0.375, 0.875, 0]]}}, "values": {"volume_Å3_per_atom": 15.93, "density_g_per_cm3": 7.15, "formation_energy_eV_per_atom": -0.701, "band_gap_eV": 0.0, "magnetic_order": "none"}, "measured": ["Measured at an unlisted temperature: a = 6.570 Å and c = 11.884 Å (Monatshefte für Chemie 86, 859, 1955; COD 1528784). The relaxed volume is 0.6% smaller. In the measured cell, the relaxed fractional coordinates put every atom within 0.05 Å of its measured place. One Si atom's nearest Si in the measured crystal lies at 2.32 Å, and in the relaxed one those two lie 2.41 Å apart. Either the calculation or the measurement may be at fault, since published coordinates are often much less sure than the cell."], "notes_on_the_results": {"notes": ["Relaxed Nb₅Si₃: space group I4/mcm, 16 atoms in the primitive cell, 15.93 Å³ per atom, 7.15 g/cm³", "Neighbours: Nb1 has 6 Si (4 at 2.58 and 2 at 2.96 Å) and 8 Nb at 3.02 Å. Nb2 has 5 Si (1 at 2.60, 2 at 2.64 and 2 at 2.72 Å) and 11 Nb at 2.85 to 3.54 Å. Si1 has 10 Nb (8 at 2.72 and 2 at 2.96 Å). Si2 has 1 Si at 2.41 Å and 8 Nb (2 at 2.58, 2 at 2.60 and 4 at 2.64 Å).", "Formation energy: −0.701 eV per atom, from bcc Nb (space group Im-3m) and Si (space group Fd-3m).", "Magnetism: no moments. No lower state came from starting with parallel spins.", "Band gap (vdW-DF-cx): none, so it is a metal. The density of states at the Fermi level, averaged over about 0.1 eV, is 0.39 per eV per atom."]}, "run_times": {"this_calculation": ["VASP, vdW-DF-cx single point, 4 runs (16 atoms): from 1.8 min (200 k-points) to 2.7 min (5×5×5 k-mesh, spin-polarised, light settings) on 32 vCPUs, summing to 8.9 min.", "The learned potential PET-OMat, finite-difference Hessian to precondition DFT's relaxation, 2 runs (16 atoms): 11 to 12 s each on 4 vCPUs (AMD EPYC).", "VASP, vdW-DF-cx relaxation, 2 runs (16 atoms, 3 steps): 4.3 min (75 k-points) and 5.2 min (200 k-points) on 32 vCPUs.", "VASP, vdW-DF-cx single point with band energies (16 atoms, 200 k-points, bands at 61 k-points): 3.4 min on 32 vCPUs (Intel Xeon).", "Together these used 12 vCPU-hours."]}}